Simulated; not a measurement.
{"step": "CH3N(CH)CH2* → CH3NCH2* + CH*", "face": "RuAl(100)", "about": "Part of a network of reactions for the thermal atomic layer deposition of RuAl on itself. The slab was cut from the crystal at rev-vdW-DF2's lattice (a = 2.993 Å), and is 8.8 Å thick, with its lowest 57% of atoms held and Al outermost. In rev-vdW-DF2 it had the lowest surface energy of 8 endings of 5 low-index faces that aren't polar, each in its smallest cell, at chemical potentials midway between those of the film's equilibria with its two neighbouring solids. In rev-vdW-DF2's tests of this slab with Cl, CO and an adatom, a finer k-mesh than the energies' moved an energy of adsorption by up to 0.02 eV (0.9%), a wider cell (where the site was the same) by 0.02 eV (0.9%), and more held layers by 0.02 eV (1.2%), where the percentages are of those energies' mean size.", "method": "Plane-wave PAW DFT in our DFT code. rev-vdW-DF2 made the structures and vibrations, from starts that learned potentials proposed, and r²SCAN+rVV10, optB88-vdW and RPBE are single points on those structures. optB88-vdW is close kin to rev-vdW-DF2, so their agreement shows little, and RPBE has no dispersion, so it binds large fragments too weakly. A star marks what is adsorbed. Each fragment is alone in its cell on a clean face, where a film that grows is crowded and rough. Energies are electronic, with no zero-point energy unless they say so. The slab is Al48Ru36, with its lowest 48 atoms held, in a cell of 1.07 nm² by 25 Å, with a dipole correction. Its k-mesh is 2×2 shifted for structures and 3×3 for energies, which are extrapolated from a Gaussian smearing of 0.2 eV. Each energy had a search for lower electronic states. rev-vdW-DF2's also tested for a magnet, and the other methods have spin only where it found one. Wavenumbers are with the slab held still, so by the reduced mass the stretch of a bond to one of its atoms is too low, by up to about half where that atom is much the lighter. Reactants and products are each at their lowest found, and apart, from runs that aren't among those timed here. Atoms count as bonded within 1.22 times the sum of their covalent radii plus 0.1 Å, and hollows of different stacking aren't told apart.", "search": "The learned potential PET-MAD began 18 scans and 40 guesses with the bonds half made, and refined the lowest, which it also tried at 24 other places. Another learned potential climbed from 32 copies of the lowest tops. DFT tried 1 of the lowest paths, and a lower one may exist. Moves between sites and conformers are taken to be faster than the step. One calculator jumped between all these structures, which is the likely cause of any warning on its trajectory's energy.", "known_errors": ["Against 15 barriers of small molecules on Ru, Rh, Ir and NiAl, derived from measurements (three are those of functionals that match molecular beams, one of them RPBE), the mean absolute error was 0.41 eV (46% of the mean size) in rev-vdW-DF2, 0.50 (55%) in r²SCAN+rVV10, 0.35 (39%) in optB88-vdW and 0.16 (18%) in RPBE. On average rev-vdW-DF2 put the 7 from the gas 0.56 eV (77%) too low, the 5 splittings on the surface 0.29 eV (31%) too low and the 3 recombinations 0.28 eV (22%) too high. In rev-vdW-DF2, 29 differences between them of over 0.2 eV (0.87 on average) were 58% off, and 86% had the right sign. So rev-vdW-DF2 missed our pass mark (0.2 eV and 25%, with differences under 50% off and 85% right in sign). RPBE met it. Trends between faces are barely tested. No measured case had a halogen, a precursor or a large ligand, or was on Mo or a silicide.", "A random 162 steps were searched again on PET-MAD alone, about three times as hard and from another seed. In rev-vdW-DF2 its top was over 0.1 eV lower (about 14% of a typical barrier) in 24, and that much higher in 11. Only 10 of the lower ones were converged saddles that lead to the products, and those were at most 0.5 eV lower.", "As a test of the program alone, VASP made r²SCAN+rVV10 single points on the same structures for 1099 steps of smaller fragments without spin. Its barriers differed from our DFT code's by a mean 0.004 eV (0.6% of their mean size), and by at most 0.03."], "outcome": "The top is a saddle that was converged on DFT's forces, with a negative curvature along its mode. DFT relaxations from its two sides gave the structures before and after it. Those could stop at 0.05 eV/Å, so either may be a shelf and no true minimum.", "top_above_the_reactants_eV": {"rev-vdW-DF2": 1.01, "r²SCAN+rVV10": 1.13, "optB88-vdW": 0.95, "RPBE": 0.96, "range": "0.18 eV, 18% of their mean size (0.18 eV without RPBE)"}, "reaction_energy_eV": {"rev-vdW-DF2": 0.37, "r²SCAN+rVV10": 0.53, "optB88-vdW": 0.29, "RPBE": 0.16, "range": "0.37 eV, 110% of their mean size (0.24 eV without RPBE)", "signs": "agree"}, "rates": {"about": "By transition-state theory, at kT/h over the highest in free energy of the top and the two sides, with no tunnelling, diffusion or count of equivalent paths. Where two fragments meet, a constant is per site, and is to be multiplied by both coverages. The adsorbate's atoms vibrate harmonically on a rigid slab, with imaginary modes and those under 50 cm⁻¹ raised to that, which understates the entropy of what is loosely bound.", "°C": [200, 300, 400], "forward": {"rev-vdW-DF2_zero_point_change_to_the_top_eV": -0.11, "rev-vdW-DF2_prefactor_over_the_top_at_300_°C_per_s": "3.1e+13", "log10_rate_constant_per_s": {"rev-vdW-DF2": [3.8, 5.6, 6.8], "r²SCAN+rVV10": [2.6, 4.6, 6.0], "optB88-vdW": [4.5, 6.2, 7.3], "RPBE": [4.4, 6.1, 7.3], "range": [1.9, 1.6, 1.3], "range_without_RPBE": [1.9, 1.6, 1.3]}}, "backward": {"rev-vdW-DF2_zero_point_change_to_the_top_eV": 0.02, "rev-vdW-DF2_prefactor_over_the_top_at_300_°C_per_s": "5.4e+12", "log10_rate_constant_per_s": {"rev-vdW-DF2": [5.7, 6.9, 7.8], "r²SCAN+rVV10": [6.2, 7.3, 8.1], "optB88-vdW": [5.6, 6.8, 7.7], "RPBE": [4.1, 5.6, 6.6], "range": [2.1, 1.7, 1.5], "range_without_RPBE": [0.6, 0.5, 0.4]}}}, "in_rev-vdW-DF2": {"apart": {"CH3N(CH)CH2*": "C to 3 Al and 1 Ru; N to 1 Al; C to 1 Al", "CH3NCH2*": "C to 1 Al; N to 2 Al", "CH*": "C to 4 Al and 1 Ru"}, "along_the_path": {"before": {"eV_against_the_top_on_the_structures_mesh": -1.02, "parting_C1–N3_Å": 1.5, "bonded": "C to 3 Al and 1 Ru; N to 1 Al; C to 1 Al"}, "top": {"eV_against_the_top_on_the_structures_mesh": 0.0, "parting_C1–N3_Å": 2.36, "bonded": "C to 2 Al and 1 Ru; N to 1 Al; C to 1 Al"}, "after": {"eV_against_the_top_on_the_structures_mesh": -0.48, "parting_C1–N3_Å": 3.42, "bonded": "C to 2 Al and 2 Ru; N to 1 Al; C to 1 Al"}}, "at_the_top": {"bonds_to_the_slab_Å": {"C1–Al(s)": [1.89, 2.11], "C1–Ru(s)": [2.15], "N3–Al(s)": [1.89], "C4–Al(s)": [2.04]}, "own_bonds_Å": {"N3–C4": 1.46, "N3–C7": 1.45}, "bader_charge_e": -2.62, "bader_charges_e": {"C1": -1.34, "N3": -1.24, "C4": -0.29, "C7": 0.35}, "work_function_eV": {"clean": 3.36, "with_it": 3.61}, "d_band_centre_of_the_bonded_atoms_when_clean_eV": -1.24, "largest_move_of_a_slab_atom_Å": 0.29, "wavenumbers_cm-1": "246i 99 162 164 181 258 273 384 422 568 617 651 670 714 909 1055 1083 1097 1140 1194 1384 1401 1417 1437 2778 2847 2851 2884 2891 2955", "structure_Å": "C1 0.00 0.00 0.82; H2 -0.42 -0.35 1.79; N3 1.97 -0.70 1.93; C4 1.51 -2.08 2.10; H5 0.70 -2.12 2.86; H6 2.33 -2.73 2.48; C7 2.17 0.04 3.16; H8 2.44 1.08 2.94; H9 2.98 -0.41 3.77; H10 1.25 0.04 3.78; Ru(s) 0.50 -0.57 -1.19; Al(s) 0.19 1.76 0.13; Al(s) -1.63 -1.08 0.04; Al(s) 2.55 -0.19 0.20; Al(s) 0.97 -2.67 0.22"}}, "run_times": ["a search for a fragment's poses with the learned potential PET-MAD (94 atoms): 510 s on 16 vCPUs (AMD EPYC).", "a search for a step's saddles with the learned potential PET-MAD (94 atoms): 501 s on 16 vCPUs (AMD EPYC).", "rev-vdW-DF2 search for a saddle and its ends in our DFT code, with the learned potential PET-MAD choosing the steps (94 atoms): 361 s on 16 vCPUs (AMD EPYC).", "rev-vdW-DF2 relaxation of a slab in our DFT code (84 atoms): 28 s on 16 vCPUs (AMD EPYC).", "rev-vdW-DF2 single point on a slab in our DFT code, with a search for lower electronic states, 3 runs (84 to 94 atoms): 19 to 370 s each on 16 vCPUs (AMD EPYC).", "r²SCAN+rVV10 single point on a slab in our DFT code, with a search for lower electronic states, 2 runs (84 to 94 atoms): 89 to 164 s each on 16 vCPUs (AMD EPYC).", "optB88-vdW single point on a slab in our DFT code, with a search for lower electronic states, 2 runs (84 to 94 atoms): 42 to 59 s each on 16 vCPUs (AMD EPYC).", "RPBE single point on a slab in our DFT code, with a search for lower electronic states, 2 runs (84 to 94 atoms): 21 to 46 s each on 16 vCPUs (AMD EPYC).", "searches for saddles and their ends with a learned potential, and not DFT (94 atoms): 18 s on one shared H100.", "rev-vdW-DF2 force constants of an adsorbate by finite differences in our DFT code, 2 runs (94 atoms): 475 to 543 s each on 16 vCPUs (AMD EPYC)."]}